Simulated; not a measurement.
{"series": "SiClOH* → OH* + SiCl*, on the clean faces of conductors", "what_changes": "the face", "about": "These values are gathered from the members' own records, and the series may have further members that aren't given here. A pair of members is compared in the methods that have both. The methods disagree on it if two put it in opposite orders, each by more than any stated margin, and it's otherwise too close to tell if one is within that margin. Signs are counted likewise. A percentage is null where the mean size is within the margin. Agreement between methods doesn't show that they're right.", "quantities": [{"quantity": "the reaction's energy, in eV", "methods_and_checks": ["Plane-wave PAW DFT. rev-vdW-DF2 made the structures and vibrations, from starts that learned potentials proposed, and r²SCAN+rVV10, optB88-vdW and RPBE are single points on those structures. optB88-vdW is close kin to rev-vdW-DF2, so their agreement shows little, and RPBE has no dispersion, so it binds large fragments too weakly. A star marks what is adsorbed. Each fragment is alone in its cell on a clean face, where a film that grows is crowded and rough. Energies are electronic, with no zero-point energy unless they say so. Against 9 binding energies of H, O and small molecules on Ru, Rh and Ir, derived from measurements, the mean absolute error was 0.33 eV (29% of the mean size) in rev-vdW-DF2, 0.49 (43%) in r²SCAN+rVV10, 0.33 (29%) in optB88-vdW and 0.29 (25%) in RPBE. In rev-vdW-DF2, all of them were too strong. RPBE's error is mostly that of NH₃ and two alkanes, which it binds too weakly or not at all. In rev-vdW-DF2, 7 differences between them of over 0.2 eV (0.61 on average) were 25% off, and 100% had the right sign. So rev-vdW-DF2 missed our pass mark (0.2 eV and 25%, with differences under 50% off and 85% right in sign). Trends between faces are barely tested. No measured case had a halogen, a precursor or a large ligand, or was on Mo or a compound."], "members": [{"member": "CsCl-type RuSi(110)", "rev-vdW-DF2": 0.79, "r²SCAN+rVV10": 0.85, "optB88-vdW": 0.71, "RPBE": 0.71}, {"member": "Mo₃Si(110)", "rev-vdW-DF2": 0.21, "r²SCAN+rVV10": 0.23, "optB88-vdW": 0.24, "RPBE": 0.05}, {"member": "Mo₅Si₃(110)", "rev-vdW-DF2": 0.19, "r²SCAN+rVV10": 0.17, "optB88-vdW": 0.21, "RPBE": 0.27}, {"member": "hexagonal MoSi₂(10-11)", "rev-vdW-DF2": -0.2, "r²SCAN+rVV10": -0.29, "optB88-vdW": -0.23, "RPBE": -0.22}, {"member": "tetragonal MoSi₂(110)", "rev-vdW-DF2": 0.16, "r²SCAN+rVV10": 0.08, "optB88-vdW": 0.2, "RPBE": 0.28}, {"member": "tetragonal MoSi₂(112)", "note": "SiCl* moves distant atoms of the slab by up to 0.44 Å, so its energy may include a change of the face itself.", "rev-vdW-DF2": -0.17, "r²SCAN+rVV10": -0.21, "optB88-vdW": -0.07, "RPBE": -0.25}, {"member": "tetragonal WSi₂(112)", "rev-vdW-DF2": -0.18, "r²SCAN+rVV10": -0.2, "optB88-vdW": -0.16, "RPBE": -0.27}], "agreement": {"margin": 0.05, "all methods but RPBE": {"on_each_member's_sign": {"agree": 7, "disagree": 0}, "on_each_pair's_order": {"agree": 15, "disagree": 0, "too_close_to_tell": 6}}, "all methods": {"on_each_member's_sign": {"agree": 6, "disagree": 0, "too_close_to_tell": 1}, "on_each_pair's_order": {"agree": 15, "disagree": 2, "too_close_to_tell": 4}}, "r²SCAN+rVV10 against rev-vdW-DF2": {"on_each_member's_sign": {"agree": 7, "disagree": 0}, "on_each_pair's_order": {"agree": 15, "disagree": 0, "too_close_to_tell": 6}, "mean_difference": -0.0243, "mean_absolute_difference_as_percent_of_the_mean_size": 17.4, "mean_absolute_difference_in_changes_between_members_as_percent_of_their_mean_size": 16.3}, "optB88-vdW against rev-vdW-DF2": {"on_each_member's_sign": {"agree": 7, "disagree": 0}, "on_each_pair's_order": {"agree": 15, "disagree": 0, "too_close_to_tell": 6}, "mean_difference": 0.0143, "mean_absolute_difference_as_percent_of_the_mean_size": 16.8, "mean_absolute_difference_in_changes_between_members_as_percent_of_their_mean_size": 16.8}, "RPBE against rev-vdW-DF2": {"on_each_member's_sign": {"agree": 6, "disagree": 0, "too_close_to_tell": 1}, "on_each_pair's_order": {"agree": 15, "disagree": 0, "too_close_to_tell": 6}, "mean_difference": -0.0329, "mean_absolute_difference_as_percent_of_the_mean_size": 33.2, "mean_absolute_difference_in_changes_between_members_as_percent_of_their_mean_size": 30.2}}}, {"quantity": "the barrier, as the rise from the reactants to the highest of them, the top and the products, in eV", "methods_and_checks": ["Plane-wave PAW DFT. rev-vdW-DF2 made the structures and vibrations, from starts that learned potentials proposed, and r²SCAN+rVV10, optB88-vdW and RPBE are single points on those structures. optB88-vdW is close kin to rev-vdW-DF2, so their agreement shows little, and RPBE has no dispersion, so it binds large fragments too weakly. A star marks what is adsorbed. Each fragment is alone in its cell on a clean face, where a film that grows is crowded and rough. Energies are electronic, with no zero-point energy unless they say so. Against 15 barriers of small molecules on Ru, Rh, Ir and NiAl, derived from measurements (three are those of functionals that match molecular beams, one of them RPBE), the mean absolute error was 0.41 eV (46% of the mean size) in rev-vdW-DF2, 0.50 (55%) in r²SCAN+rVV10, 0.35 (39%) in optB88-vdW and 0.16 (18%) in RPBE. On average rev-vdW-DF2 put the 7 from the gas 0.56 eV (77%) too low, the 5 splittings on the surface 0.29 eV (31%) too low and the 3 recombinations 0.28 eV (22%) too high. In rev-vdW-DF2, 29 differences between them of over 0.2 eV (0.87 on average) were 58% off, and 86% had the right sign. So rev-vdW-DF2 missed our pass mark (0.2 eV and 25%, with differences under 50% off and 85% right in sign). RPBE met it. Trends between faces are barely tested. No measured case had a halogen, a precursor or a large ligand, or was on Mo or a silicide."], "members": [{"member": "CsCl-type RuSi(110)", "rev-vdW-DF2": 1.2, "r²SCAN+rVV10": 1.35, "optB88-vdW": 1.12, "RPBE": 1.24}, {"member": "Mo₃Si(110)", "rev-vdW-DF2": 0.42, "r²SCAN+rVV10": 0.46, "optB88-vdW": 0.46, "RPBE": 0.34}, {"member": "Mo₅Si₃(110)", "rev-vdW-DF2": 0.91, "r²SCAN+rVV10": 0.97, "optB88-vdW": 0.94, "RPBE": 1.0}, {"member": "hexagonal MoSi₂(10-11)", "rev-vdW-DF2": 0.24, "r²SCAN+rVV10": 0.24, "optB88-vdW": 0.23, "RPBE": 0.17}, {"member": "tetragonal MoSi₂(110)", "rev-vdW-DF2": 0.85, "r²SCAN+rVV10": 0.88, "optB88-vdW": 0.89, "RPBE": 1.07}, {"member": "tetragonal MoSi₂(112)", "note": "SiCl* moves distant atoms of the slab by up to 0.44 Å, so its energy may include a change of the face itself. The top moves an atom of the slab by 1.46 Å, so it doesn't simply lie on the face as that was cut.", "rev-vdW-DF2": 0.43, "r²SCAN+rVV10": 0.49, "optB88-vdW": 0.42, "RPBE": 0.47}, {"member": "tetragonal WSi₂(112)", "note": "The minimum just after the top lies 0.22 eV below the products apart, so the way back from there is that much higher.", "rev-vdW-DF2": 0.4, "r²SCAN+rVV10": 0.46, "optB88-vdW": 0.43, "RPBE": 0.44}], "agreement": {"margin": 0.05, "all methods but RPBE": {"on_each_member's_sign": {"agree": 7, "disagree": 0}, "on_each_pair's_order": {"agree": 17, "disagree": 0, "too_close_to_tell": 4}}, "all methods": {"on_each_member's_sign": {"agree": 7, "disagree": 0}, "on_each_pair's_order": {"agree": 17, "disagree": 1, "too_close_to_tell": 3}}, "r²SCAN+rVV10 against rev-vdW-DF2": {"on_each_member's_sign": {"agree": 7, "disagree": 0}, "on_each_pair's_order": {"agree": 18, "disagree": 0, "too_close_to_tell": 3}, "mean_difference": 0.0571, "mean_absolute_difference_as_percent_of_the_mean_size": 9.0, "mean_absolute_difference_in_changes_between_members_as_percent_of_their_mean_size": 12.2}, "optB88-vdW against rev-vdW-DF2": {"on_each_member's_sign": {"agree": 7, "disagree": 0}, "on_each_pair's_order": {"agree": 17, "disagree": 0, "too_close_to_tell": 4}, "mean_difference": 0.00571, "mean_absolute_difference_as_percent_of_the_mean_size": 5.4, "mean_absolute_difference_in_changes_between_members_as_percent_of_their_mean_size": 11.5}, "RPBE against rev-vdW-DF2": {"on_each_member's_sign": {"agree": 7, "disagree": 0}, "on_each_pair's_order": {"agree": 17, "disagree": 1, "too_close_to_tell": 3}, "mean_difference": 0.04, "mean_absolute_difference_as_percent_of_the_mean_size": 13.0, "mean_absolute_difference_in_changes_between_members_as_percent_of_their_mean_size": 28.2}}}]}